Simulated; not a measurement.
{"formula": "C8H12Cl2N2O2", "space_group": "P-1", "property": "relaxed structure and formation energy", "method": {"name": "r²SCAN+rVV10", "program": "dft", "known_error": "On molecular and organic crystals with hydrogen in our tests, none with a Hubbard U, it put 14 formation energies 0.1 eV per atom below their measured enthalpies, and made volumes 5% too small, on average. Its competing phases and elements may have used any of our builds. Put on one zero, their energies agreed within 0.13 meV per atom in nine of ten, but about one magnetic run in fifty ended in another state."}, "notes": ["The hull is built from a list of measured and predicted phases of these elements, in the same method. Most of those were relaxed by a learned potential and then loosely by DFT, which in a few left the potential's cell as it was.", "The formation energy leaves out zero-point energy, which matters with so much hydrogen.", "The cohesive energy is relative to free atoms, and not to free molecules.", "An organic compound can lie far above the hull and still keep, since its bonds change only over high barriers.", "The groups are judged by their atoms' distances, and leave out bonds to metals.", "A label such as C1 counts that element's sites, in the structure's order.", "The formation energy is relative to graphite, H₂ molecules, O₂ molecules, N₂ molecules and Cl₂ molecules.", "Our list of phases has no other structure of this formula, so none was compared.", "In a crystal of molecules, the gap in r²SCAN+rVV10 was typically 35 to 45% narrower than by G₀W₀ in our tests."], "structure": {"cell": {"a": 6.326, "b": 9.071, "c": 9.323, "alpha": 68.96, "beta": 87.85, "gamma": 81.79}, "sites": [["C", "2i", 0.0351, 0.4789, 0.3557], ["C", "2i", 0.0715, 0.077, 0.2487], ["C", "2i", 0.1082, 0.8504, 0.9987], ["C", "2i", 0.1316, 0.3541, 0.5051], ["C", "2i", 0.2175, 0.9586, 0.0553], ["C", "2i", 0.2529, 0.9811, 0.3584], ["C", "2i", 0.3572, 0.4232, 0.671], ["C", "2i", 0.3789, 0.5132, 0.7773], ["H", "2i", 0.006, 0.4214, 0.2758], ["H", "2i", 0.0244, 0.2642, 0.5539], ["H", "2i", 0.0348, 0.7648, 0.0955], ["H", "2i", 0.1501, 0.5627, 0.3062], ["H", "2i", 0.2228, 0.7849, 0.9456], ["H", "2i", 0.2158, 0.9881, 0.4705], ["H", "2i", 0.286, 0.2954, 0.4846], ["H", "2i", 0.301, 0.0381, 0.9599], ["H", "2i", 0.2904, 0.8572, 0.3677], ["H", "2i", 0.2901, 0.6327, 0.741], ["H", "2i", 0.3339, 0.8859, 0.1445], ["H", "2i", 0.4527, 0.4831, 0.2085], ["O", "2i", 0.0604, 0.8302, 0.7131], ["O", "2i", 0.4824, 0.6547, 0.359], ["N", "2i", 0.0591, 0.0559, 0.1133], ["N", "2i", 0.1609, 0.4311, 0.6144], ["Cl", "2i", 0.2858, 0.4036, 0.9655], ["Cl", "2i", 0.4942, 0.0685, 0.2971]], "relaxed_in": "r²SCAN+rVV10", "before_relaxation": {"source": "a measured one from the Crystallography Open Database", "space_group": "P-1", "cell": {"a": 6.585, "b": 9.339, "c": 9.567, "alpha": 69.5, "beta": 89, "gamma": 80.59}, "sites": [["C", "2i", 0.0341, 0.47, 0.3628], ["C", "2i", 0.0696, 0.0708, 0.2484], ["C", "2i", 0.1149, 0.8563, 0.9947], ["C", "2i", 0.1291, 0.3553, 0.5115], ["C", "2i", 0.2141, 0.9622, 0.0528], ["C", "2i", 0.2533, 0.9805, 0.3544], ["C", "2i", 0.3471, 0.4247, 0.6757], ["C", "2i", 0.3687, 0.5127, 0.7804], ["H", "2i", 0.0055, 0.4142, 0.2988], ["H", "2i", 0.0402, 0.2793, 0.555], ["H", "2i", 0.0633, 0.7784, 0.0776], ["H", "2i", 0.1306, 0.538, 0.3137], ["H", "2i", 0.2172, 0.8035, 0.9473], ["H", "2i", 0.2215, 0.9762, 0.4551], ["H", "2i", 0.2614, 0.3011, 0.496], ["H", "2i", 0.2806, 0.032, 0.9722], ["H", "2i", 0.2823, 0.8752, 0.3547], ["H", "2i", 0.2893, 0.6164, 0.7396], ["H", "2i", 0.3185, 0.9003, 0.1301], ["H", "2i", 0.488, 0.4784, 0.2097], ["O", "2i", 0.064, 0.843, 0.712], ["O", "2i", 0.4976, 0.6543, 0.3497], ["N", "2i", 0.0567, 0.0529, 0.1141], ["N", "2i", 0.1571, 0.4376, 0.6146], ["Cl", "2i", 0.2781, 0.4117, 0.9598], ["Cl", "2i", 0.4757, 0.0726, 0.2968]]}}, "values": {"formation_energy_eV_per_atom": -0.299, "energy_above_hull_meV_per_atom": 273, "cohesive_energy_eV_per_atom": 4.44, "band_gap_eV": 4.05, "gap_is_direct": true, "least_direct_gap_eV": 4.05, "density_g_per_cm3": 1.61, "volume_Å3_per_atom": 9.5, "magnetic_order": "none", "covalent_groups_of_non_metals_per_formula_unit": {"C8H12Cl2N2O2": 1}, "dimensions_of_bonding": 0, "is_polar": false, "nearest_neighbours_Å": {"C–H": 1.08, "C–O": 1.23, "C–N": 1.35, "C–Cl": 1.8}, "neighbours": {"C1, C3, C4 and C5": "2 H at 1.09 to 1.10 Å (109° apart), 1 N at 1.46 Å and 1 C at 1.52 to 1.53 Å (N–C–C 109 to 111°)", "C2 and C7": "1 O at 1.23 Å, 1 N at 1.35 Å and 1 C at 1.51 Å", "C6 and C8": "2 H at 1.08 to 1.09 Å (110 to 111° apart), 1 C at 1.51 Å and 1 Cl at 1.80 Å (C–C–Cl 109 to 110°)", "H1, H2, H3, H4, H5, H6, H7, H8, H9, H10, H11 and H12": "1 C at 1.08 to 1.10 Å", "O1 and O2": "1 C at 1.23 Å", "N1 and N2": "3 C at 1.35 to 1.46 Å", "Cl1 and Cl2": "1 C at 1.80 Å"}, "lowest_mixture_of_other_formulas": [{"formula": "NH4Cl", "space_group": "P-43m", "share_of_atoms": 0.462, "formation_energy_eV_per_atom": -0.706, "structure_is_from": "the Materials Project"}, {"formula": "C", "share_of_atoms": 0.308}, {"formula": "H2O", "space_group": "R-3", "share_of_atoms": 0.231, "formation_energy_eV_per_atom": -1.067, "structure_is_from": "the Materials Project"}], "energy_above_that_mixture_meV_per_atom": 273}, "measured": ["Measured at 294 K: a = 6.585 Å, b = 9.339 Å, c = 9.567 Å, α = 69.50°, β = 89.00° and γ = 80.59° (Wang et al., Acta Crystallographica E, 2006; COD 2209519). The relaxed volume is 9.0% smaller. In the measured cell, the relaxed fractional coordinates put every atom but H within 0.14 Å of its measured place, and every H within 0.27 Å. A measured place of H is often rough, above all where it was found with X-rays, which hardly see H and put it too near the atom that it is bonded to."], "notes_on_the_results": {"notes": ["DFT reaches this structure both by itself and after a learned potential has taken the relaxation's first steps. No distortion of lower symmetry was looked for, except any that an order of spins or orbitals brings, so the crystal may be unstable against one.", "Its volume ends 9% smaller than in the measured structure from which it began. The calculation leaves out thermal and zero-point expansion.", "The strongest bonds, judged by their lengths, form separate C₈H₁₂O₂N₂Cl₂ groups, and the shortest contact between those is H–O at 2.08 Å. Between atoms other than H it is O–O at 3.07 Å.", "No moments survive from a start with parallel spins.", "The band gap is direct, at the zone-boundary point k = (0, 0, 0.5). The valence bands are as high at Γ, to within 0.01 eV. Here k is in the reciprocal axes of the conventional cell."]}, "run_times": {"relaxation_and_ground_state": ["The learned potential PET-MAD, first guess at the structure, which DFT may not use (52 atoms): 27 s on 4 vCPUs (Intel Xeon).", "r²SCAN+rVV10 single point, 2 runs (52 atoms, 24 k-points, spin-polarised): 12 to 16 s each on 16 vCPUs (AMD EPYC).", "r²SCAN+rVV10 relaxation, 3 runs (52 atoms): from 14 s (12 k-points, 9 steps) to 34 s (24 k-points, 14 steps) on 16 vCPUs (AMD EPYC), summing to 66 s.", "r²SCAN+rVV10 single point with band energies, 2 runs (52 atoms, 24 k-points): 9 s (bands at 14 k-points) and 14 s (bands at 84 k-points) on 16 vCPUs (AMD EPYC).", "Together these used 33 vCPU-minutes."]}}